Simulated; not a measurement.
{"formula": "C22H18CuLu2N2O18", "space_group": "P-1", "property": "Bader charges", "method": {"name": "r²SCAN+rVV10, with Bader's analysis of the density", "program": "our DFT code", "known_error": "In our tests on over 100 crystals, our DFT code's and VASP's mean charges of an element differed by 0.01 e in the median, and by about 0.3 e at most, in perchlorates, where our DFT code's match a calculation with all the electrons."}, "notes": ["Sites are numbered by element in the order of the structure's list, and are given only where an element's atoms differ by 0.05 e or more.", "A Bader charge is not an oxidation state: in a salt it's usually smaller, and in an alloy it also counts how the atoms share the space.", "Our own script averages the atoms' charges, and gives any maximum of the density on a bond between two like atoms of a non-metal or metalloid to those atoms.", "The remaining notes are on the crystal's structure and ground state.", "r²SCAN binds monovalent Cu in oxides too weakly against divalent Cu and the metal, by about 0.1 eV for each Cu atom in our test against measurement. So it makes Cu₂O unstable against CuO and Cu, though the real one is stable.", "Without a U, the gap in r²SCAN+rVV10 of a compound with moments on an open d shell can be several times too narrow.", "r²SCAN+rVV10 can choose the wrong magnetic order, or give one to a crystal that really has none."], "caution": "The crystal's structure or ground state is in some doubt; see the notes after the results.", "values": {"mean_charges_e": {"N": -1.33, "H": 0.21, "Lu": 2.31, "Cu": 1.2, "C": 0.72, "O": -1.27}, "charges_of_unlike_sites_e": {"H1": 0.05, "H2": 0.12, "H3": 0.65, "H4": 0.06, "H5": 0.65, "H6": 0.06, "H7": 0.07, "H8": 0.13, "H9": 0.13, "C1": 0.02, "C2": 1.66, "C3": 0.54, "C4": 0.0, "C5": 1.78, "C6": 1.76, "C7": 0.01, "C8": 0.51, "C9": 1.67, "C10": -0.01, "C11": 0.02, "O1": -1.25, "O2": -1.29, "O3": -1.27, "O4": -1.2, "O5": -1.29, "O6": -1.3, "O7": -1.27, "O8": -1.32, "O9": -1.28}, "mean_basin_volumes_Å3": {"N": 12.4, "H": 5.2, "Lu": 11.4, "Cu": 10.1, "C": 7.8, "O": 16.2}}, "structure": {"cell": {"a": 6.441, "b": 7.844, "c": 12.94, "alpha": 102.75, "beta": 91.58, "gamma": 101.37}, "sites": [["N", "2i", 0.2158, 0.8909, 0.0504], ["H", "2i", 0.0033, 0.9457, 0.3653], ["H", "2i", 0.0799, 0.6302, 0.9804], ["H", "2i", 0.1083, 0.2247, 0.2963], ["H", "2i", 0.1444, 0.8242, 0.2715], ["H", "2i", 0.1585, 0.2982, 0.4211], ["H", "2i", 0.2175, 0.8918, 0.5152], ["H", "2i", 0.3802, 0.9946, 0.4275], ["H", "2i", 0.3271, 0.2722, 0.8338], ["H", "2i", 0.3647, 0.5113, 0.0613], ["Lu", "2i", 0.4283, 0.5751, 0.6475], ["Cu", "1a", 0, 0, 0], ["C", "2i", 0.0869, 0.8349, 0.3505], ["C", "2i", 0.0734, 0.3322, 0.6487], ["C", "2i", 0.2124, 0.7166, 0.0319], ["C", "2i", 0.2707, 0.873, 0.4351], ["C", "2i", 0.2702, 0.9173, 0.7745], ["C", "2i", 0.3518, 0.1997, 0.1193], ["C", "2i", 0.3733, 0.6535, 0.0746], ["C", "2i", 0.3743, 0.0107, 0.1123], ["C", "2i", 0.3884, 0.7226, 0.4151], ["C", "2i", 0.4559, 0.0422, 0.8437], ["C", "2i", 0.4574, 0.2252, 0.8653], ["O", "2i", 0.0893, 0.9222, 0.8045], ["O", "2i", 0.1367, 0.3626, 0.5603], ["O", "2i", 0.153, 0.4391, 0.7342], ["O", "2i", 0.2038, 0.2206, 0.0598], ["O", "2i", 0.2215, 0.2863, 0.3525], ["O", "2i", 0.3087, 0.8243, 0.6864], ["O", "2i", 0.4491, 0.671, 0.3244], ["O", "2i", 0.4235, 0.6424, 0.4875], ["O", "2i", 0.4779, 0.3269, 0.1787]], "relaxed_in": "r²SCAN+rVV10", "starting_structure": "a measured one from the Crystallography Open Database"}, "ground_state": {"method": "r²SCAN+rVV10", "program": "our DFT code", "energy_above_hull_meV_per_atom": 154, "magnetic_order": "ferromagnetic", "kind_of_order_is_decided_in_this_method": false}, "notes_on_the_results": {"notes": ["The remaining notes are on the crystal's structure and ground state.", "The magnetic order is undecided, since the lowest states are too close to rank with confidence.", "The gap depends on the order: in r²SCAN+rVV10 and on the same k-points, another state, with opposed spins and no net moment, has a gap that is 0.06 eV wider."]}, "run_times": {"this_property": ["Our DFT code, r²SCAN+rVV10 single point with Bader charges (63 atoms, 72 k-points, spin-polarised): 3.0 min on 16 vCPUs (AMD EPYC)."]}}